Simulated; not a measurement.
{"formula": "ZrIrCu4", "space_group": "F-43m", "property": "relaxed structure and formation energy", "method": {"name": "r²SCAN", "program": "dft", "known_error": "On alloys and other crystals with few anions or none in our tests, it missed measured formation enthalpies by 0.05 eV per atom and volumes by 1.5% on average. Its competing phases and elements may have used any of our builds. Put on one zero, their energies agreed within 0.13 meV per atom in nine of ten, but about one magnetic run in fifty ended in another state."}, "notes": ["A learned potential took the relaxation's first steps, and DFT finished it. No distortion of lower symmetry was looked for, except any that an order of spins or orbitals brings, so the crystal may be unstable against one.", "The values with spin–orbit coupling rest on a further run, with no atom moved. All the others leave it out.", "The hull is built from a list of measured and predicted phases of these elements, in the same method. Most of those were relaxed by a learned potential and then loosely by DFT, which in a few left the potential's cell as it was.", "In our tests the cohesive energies of 22 transition metals missed by 0.4 eV per atom on average, and a compound carries its elements' errors in proportion.", "The states at the Fermi level are averaged over about 0.1 eV.", "The formation energy is relative to ω-Zr (lower in r²SCAN than its usual form), fcc Ir and fcc Cu.", "Our list of phases has no other structure of this formula, so none was compared."], "values": {"formation_energy_eV_per_atom": -0.299, "energy_above_hull_meV_per_atom": 26, "cohesive_energy_eV_per_atom": 5.03, "band_gap_eV": 0.0, "states_at_fermi_level_per_eV_per_atom": 0.82, "unenhanced_sommerfeld_coefficient_mJ_per_K2_per_mol_of_atoms": 1.93, "density_g_per_cm3": 11.26, "volume_Å3_per_atom": 13.21, "magnetic_order": "none", "formation_energy_with_spin_orbit_eV_per_atom": -0.296, "band_gap_with_spin_orbit_eV": 0.0, "states_at_fermi_level_with_spin_orbit_per_eV_per_atom": 0.82, "dimensions_of_bonding": 3, "is_polar": false, "nearest_neighbours_Å": {"Cu–Cu": 2.4, "Ir–Cu": 2.83, "Zr–Cu": 2.83}, "neighbours": {"Zr": "12 Cu at 2.83 Å and 4 Ir at 2.95 Å", "Ir": "12 Cu at 2.83 Å and 4 Zr at 2.95 Å", "Cu": "6 Cu (3 at 2.40 and 3 at 2.42 Å), 3 Ir at 2.83 Å and 3 Zr at 2.83 Å [icosahedron]"}, "lowest_mixture_of_other_formulas": [{"formula": "ZrIrCu", "space_group": "Cmcm", "share_of_atoms": 0.5, "formation_energy_eV_per_atom": -0.649, "structure_is_from": "Alexandria"}, {"formula": "Cu", "share_of_atoms": 0.5}], "energy_above_that_mixture_meV_per_atom": 26}, "structure": {"cell": {"a": 6.819}, "sites": [["Zr", "4a", 0, 0, 0], ["Ir", "4c", 0.25, 0.25, 0.25], ["Cu", "16e", 0.6244, 0.6244, 0.6244]], "relaxed_in": "r²SCAN", "before_relaxation": {"source": "a calculated one from the Alexandria database", "space_group": "F-43m", "cell": {"a": 6.89}, "sites": [["Zr", "4a", 0, 0, 0], ["Ir", "4c", 0.25, 0.25, 0.25], ["Cu", "16e", 0.6245, 0.6245, 0.6245]]}}, "notes_on_the_results": {"notes": ["No lower state came from starting with parallel or opposed spins."]}, "run_times": {"relaxation_and_ground_state": ["The learned potential PET-MAD, first guess at the structure, which DFT may not use (6 atoms): 9 s on 4 vCPUs (Intel Xeon).", "r²SCAN single point, 13 runs: from 7 s (6 atoms, 432 k-points, light settings) to 42 s (12 atoms, 216 k-points, spin-polarised, light settings) on 4 vCPUs (AMD EPYC), summing to 4.1 min.", "r²SCAN relaxation (6 atoms, 8×8×8 k-mesh, 5 steps): 13 s on 4 vCPUs (AMD EPYC).", "r²SCAN single point with band energies (6 atoms, 8×8×8 k-mesh, bands at 108 k-points): 12 s on 4 vCPUs (AMD EPYC).", "r²SCAN single point with density of states (6 atoms, 6×6×6 k-mesh, 12×12×12 k-mesh for the density of states): 6 s on 4 vCPUs (AMD EPYC).", "r²SCAN+SOC single point with density of states (6 atoms, 6×6×6 k-mesh, 12×12×12 k-mesh for the density of states): 14 s on 16 vCPUs (AMD EPYC).", "Together these used 23 vCPU-minutes."]}}